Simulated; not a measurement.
{"formula": "P4O10", "space_group": "R3c", "property": "relaxed structure and ground state", "method": {"name": "BEEF-vdW", "program": "VASP 6.6.1", "in_general": "The crystal is relaxed with density functional theory in VASP, a plane-wave PAW code, using BEEF-vdW, a nonlocal van der Waals functional that was trained on molecules, solids and surfaces, with spin. DFT starts from a learned potential's guess (PET-MAD or PET-OMat) where that lies near the starting structure, and from the starting structure too where the guess goes far. A few collinear magnetic orders are tried wherever a moment survives, and the relaxation keeps the starting symmetry unless such an order lowers it. All this is at 0 K, for perfectly ordered crystals, without zero-point energy, spin–orbit coupling or a Hubbard U. VASP gives the energies, forces and stresses, and our own optimiser moves the atoms and the cell, with the stress corrected for the finite cutoff."}, "notes": ["Its formula, as written here, counts as 2 formula units."], "values": {"volume_Å3_per_atom": 15.38, "density_g_per_cm3": 2.19, "formation_energy_eV_per_atom": -1.895, "band_gap_eV": 5.54, "least_direct_gap_eV": 5.57, "magnetic_order": "none"}, "structure": {"cell": {"a": 10.381, "c": 13.843}, "sites": [["P", "6a", 0, 0, 0], ["P", "18b", 0.0035, 0.1592, 0.1673], ["O", "6a", 0, 0, 0.3956], ["O", "18b", 0.0051, 0.1427, 0.0511], ["O", "18b", 0.0063, 0.2919, 0.2022], ["O", "18b", 0.1419, 0.0033, 0.6995]], "relaxed_in": "BEEF-vdW", "starting_structure": "a measured one from the Crystallography Open Database", "before_relaxation": {"space_group": "R3c", "cell": {"a": 10.229, "c": 13.526}, "sites": [["P", "6a", 0, 0, 0], ["P", "18b", 0.0152, 0.1641, 0.1688], ["O", "6a", 0, 0, 0.3883], ["O", "18b", 0.0169, 0.1468, 0.0515], ["O", "18b", 0.0275, 0.2974, 0.207], ["O", "18b", 0.1417, 0.0169, 0.7004]]}}, "measured": ["Measured at an unlisted temperature: a = 10.229 Å and c = 13.526 Å (Cruickshank, Acta Crystallographica 17, 677, 1964; COD 2310555). The relaxed volume is 5.4% larger. In the measured cell, the relaxed fractional coordinates put every atom within 0.21 Å of its measured place."], "notes_on_the_results": {"notes": ["Relaxed P₄O₁₀ (its formula unit is taken as P₂O₅): space group R3c, 28 atoms in the primitive cell, 15.38 Å³ per atom, 2.19 g/cm³", "Neighbours: P1 has 4 O (1 at 1.44 and 3 at 1.62 Å). P2 has 4 O (1 at 1.45, 1 at 1.61 and 2 at 1.62 Å). O1 has 1 P at 1.44 Å. O2 has 2 P at 1.62 Å (122° apart). O3 has 1 P at 1.45 Å. O4 has 2 P at 1.61 and 1.62 Å (122° apart).", "The strongest bonds, judged by their lengths, form separate P₄O₁₀ groups, and the shortest contact between those is O–O at 3.08 Å.", "DFT ends in this structure both from the starting structure and from a learned potential's guess.", "Formation energy: −1.895 eV per atom, from black P (space group Cmce; measured enthalpies usually start from red P or else from white P, which lies higher) and O₂ molecules.", "Magnetism: no moments survive from a start with parallel spins.", "Band gap (BEEF-vdW): 5.54 eV, indirect, from a point near k = (0.33, 0.33, 0) to Γ. The least direct gap is 5.57 eV, at Γ. Here k is in the reciprocal axes of the conventional cell."]}, "run_times": {"this_calculation": ["VASP, BEEF-vdW single point, 2 runs (28 atoms, 3×3×3 k-mesh, spin-polarised, light settings): 58 to 86 s each on 32 vCPUs.", "The learned potential PET-OMat, finite-difference Hessian to precondition DFT's relaxation, 3 runs (28 atoms): 9 to 11 s each on 4 vCPUs (Intel Xeon), summing to 30 s.", "VASP, BEEF-vdW relaxation, 3 runs (28 atoms): from 4.8 min to 15 min (both of those: 3×3×3 k-mesh, 10 steps) on 32 vCPUs, summing to 25 min.", "VASP, BEEF-vdW single point with band energies (28 atoms, 3×3×3 k-mesh, bands at 44 k-points): 2.2 min on 32 vCPUs (Intel Xeon).", "Together these used 16 vCPU-hours."]}}